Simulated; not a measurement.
{"formula": "Sr2Ag3AuSn4", "space_group": "P-4m2", "property": "Mössbauer parameters", "of": {"nucleus": "197Au"}, "method": {"name": "r²SCAN", "program": "dft", "known_error": "Those of linear gold(I) were 11 to 38% too small, and those of square-planar gold(III) up to 1.9 mm/s off, most of all where the measured one is near zero."}, "notes": ["Spin–orbit coupling is left out, which can move the gradients at and beside Au and Sn. In our tests it moved some heavy elements' by next to nothing, and Bi's in Bi₂Se₃ by over half.", "The line was fitted to shifts from −1.47 to +2.45 mm/s, so one outside that range may be further off."], "structure": {"cell": {"a": 4.684, "c": 11.587}, "sites": [["Sr", "2g", 0, 0.5, 0.2391], ["Ag", "1a", 0, 0, 0], ["Ag", "2g", 0, 0.5, 0.6389], ["Au", "1b", 0.5, 0.5, 0], ["Sn", "1c", 0.5, 0.5, 0.5], ["Sn", "1d", 0, 0, 0.5], ["Sn", "2g", 0, 0.5, 0.872]], "relaxed_in": "r²SCAN", "starting_structure": "a calculated one from the Alexandria database"}, "values": {"sites": {"Au": {"isomer_shift_mm_per_s": null, "quadrupole_splitting_mm_per_s": -0.3, "Vzz_1e21_V_per_m2": -2.83, "asymmetry": 0, "Vzz_axis": "along c"}}}, "ground_state": {"method": "r²SCAN", "program": "dft", "energy_above_hull_meV_per_atom": 24, "magnetic_order": "none"}, "notes_on_the_results": {"notes": ["The parameters are for atoms at rest. Velocities are for the γ ray of 77.3 keV. The splitting has the sign of eQVzz, for the ground level's tabulated quadrupole moment Q of +547 mb (Stone, IAEA, INDC(NDS)-0833, 2021).", "At Au the isomer shift comes out as +2.49 mm/s.", "By Löwdin's projections in the DFT code, Au's d orbitals hold 9.65 electrons, and dxy + dx²−y² − (dxz + dyz)/2 − dz² is +0.01, with z along the axis of Vzz. These counts move charge from anions to cations, so they compare only between sites with like neighbours, and to about 0.03 electron. A positive imbalance makes Vzz more positive, but uneven p orbitals, which aren't counted, often outweigh it.", "The isomer shift is against a source in Pt, from the density at the nucleus by a straight line that is fitted to the measured shifts of 12 sites. It misses those by nearly a fifth of their range, so the shift isn't given as a value."]}, "run_times": {"this_property": ["r²SCAN single point with electric field gradients (10 atoms, 1,568 k-points): 1.8 min on 4 vCPUs (Intel Xeon).", "r²SCAN single point with electric field gradients on a coarser k-mesh as a check (10 atoms, 726 k-points): 40 s on 4 vCPUs (Intel Xeon).", "r²SCAN single point (10 atoms, 384 k-points): 53 s on 4 vCPUs (AMD EPYC).", "Together these used 13 vCPU-minutes."]}}